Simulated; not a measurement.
{"formula": "C14H11N2NdO11", "space_group": "P-1", "property": "electric field gradients and quadrupole couplings", "method": {"name": "r²SCAN+rVV10", "program": "our DFT code", "known_error": "In our tests on 74 crystals, 83 quadrupole couplings of various elements lay typically 10% from the measured ones, and within 25% four times in five, though small ones can be far off."}, "notes": ["The gradients are for atoms at rest. Vzz is the tensor's principal value of largest size. A coupling is the size of eQVzz/h, for the isotope's tabulated quadrupole moment Q (Stone, IAEA, INDC(NDS)-0833, 2021). A site's number counts its element's sites in the structure's order.", "Our tests had no ²H, and no ¹⁴N in a molecule. Where water or a CH₃, NH₃ or NH₄ group turns, a measured coupling is an average, and can be far smaller.", "Any hyperfine field from the 4f moments of Nd is left out.", "The remaining notes are on the crystal's structure and ground state.", "Nd is calculated as trivalent, with its 4f electrons held in the core, so their moment and levels are left out. Its PAW file is pslibrary's, regenerated with an added f projector that was set by agreement with VASP.", "The gap in r²SCAN+rVV10 is usually too narrow, but the 4f levels that are left out, above all Pr's and Tb's, can really lie inside a wide gap, and make the real one narrower still."], "caution": "Some of these results are doubtful; see the notes after them.", "values": {"sites": {"N1": {"Vzz_1e21_V_per_m2": -8.69, "asymmetry": 0.19, "Vzz_axis": "at 59° to its shortest bond (to C)", "isotope": "14N", "quadrupole_coupling_size_MHz": 4.29, "highest_NQR_line_MHz": 3.43}, "N2": {"Vzz_1e21_V_per_m2": -8.58, "asymmetry": 0.16, "Vzz_axis": "at 58° to its shortest bond (to C)", "isotope": "14N", "quadrupole_coupling_size_MHz": 4.24, "highest_NQR_line_MHz": 3.35}, "H1": {"Vzz_1e21_V_per_m2": 3.84, "asymmetry": 0.13, "isotope": "2H", "quadrupole_coupling_size_MHz": 0.266, "highest_NQR_line_MHz": 0.208}, "H2": {"Vzz_1e21_V_per_m2": 3.46, "asymmetry": 0.14, "isotope": "2H", "quadrupole_coupling_size_MHz": 0.239, "highest_NQR_line_MHz": 0.188}, "H3": {"Vzz_1e21_V_per_m2": 2.82, "asymmetry": 0.02, "isotope": "2H", "quadrupole_coupling_size_MHz": 0.195, "highest_NQR_line_MHz": 0.147}, "H4": {"Vzz_1e21_V_per_m2": 3.19, "asymmetry": 0.1, "isotope": "2H", "quadrupole_coupling_size_MHz": 0.22, "highest_NQR_line_MHz": 0.171}, "H5": {"Vzz_1e21_V_per_m2": 1.7, "asymmetry": 0.19, "isotope": "2H", "quadrupole_coupling_size_MHz": 0.118, "highest_NQR_line_MHz": 0.094}, "H6": {"Vzz_1e21_V_per_m2": 3.7, "asymmetry": 0.11, "isotope": "2H", "quadrupole_coupling_size_MHz": 0.255, "highest_NQR_line_MHz": 0.198}, "H7": {"Vzz_1e21_V_per_m2": 2.73, "asymmetry": 0.12, "isotope": "2H", "quadrupole_coupling_size_MHz": 0.189, "highest_NQR_line_MHz": 0.147}, "H8": {"Vzz_1e21_V_per_m2": 3.22, "asymmetry": 0.12, "isotope": "2H", "quadrupole_coupling_size_MHz": 0.222, "highest_NQR_line_MHz": 0.173}, "H9": {"Vzz_1e21_V_per_m2": 2.93, "asymmetry": 0.03, "isotope": "2H", "quadrupole_coupling_size_MHz": 0.202, "highest_NQR_line_MHz": 0.153}, "H10": {"Vzz_1e21_V_per_m2": 2.85, "asymmetry": 0.04, "isotope": "2H", "quadrupole_coupling_size_MHz": 0.197, "highest_NQR_line_MHz": 0.15}, "H11": {"Vzz_1e21_V_per_m2": 2.77, "asymmetry": 0.04, "isotope": "2H", "quadrupole_coupling_size_MHz": 0.192, "highest_NQR_line_MHz": 0.146}, "Nd": {"Vzz_1e21_V_per_m2": null}, "C1": {"Vzz_1e21_V_per_m2": 3.46, "asymmetry": 0.23}, "C2": {"Vzz_1e21_V_per_m2": 2.36, "asymmetry": 0.66}, "C3": {"Vzz_1e21_V_per_m2": 2.32, "asymmetry": 0.61}, "C4": {"Vzz_1e21_V_per_m2": 2.73, "asymmetry": 0.32}, "C5": {"Vzz_1e21_V_per_m2": 3.53, "asymmetry": 0.72}, "C6": {"Vzz_1e21_V_per_m2": 2.4, "asymmetry": 0.44}, "C7": {"Vzz_1e21_V_per_m2": 4.05, "asymmetry": 0.11}, "C8": {"Vzz_1e21_V_per_m2": 2.59, "asymmetry": 0.74}, "C9": {"Vzz_1e21_V_per_m2": 3.49, "asymmetry": 0.4}, "C10": {"Vzz_1e21_V_per_m2": 2.69, "asymmetry": 0.74}, "C11": {"Vzz_1e21_V_per_m2": 3.5, "asymmetry": 0.08}, "C12": {"Vzz_1e21_V_per_m2": 3.57, "asymmetry": 0.28}, "C13": {"Vzz_1e21_V_per_m2": 3.85, "asymmetry": 0.11}, "C14": {"Vzz_1e21_V_per_m2": 3.44, "asymmetry": 0.08}, "O1": {"Vzz_1e21_V_per_m2": -14.6, "asymmetry": 0.71, "isotope": "17O", "quadrupole_coupling_size_MHz": 9.05, "highest_NQR_line_MHz": 2.51}, "O2": {"Vzz_1e21_V_per_m2": -12.9, "asymmetry": 0.61, "isotope": "17O", "quadrupole_coupling_size_MHz": 7.99, "highest_NQR_line_MHz": 2.26}, "O3": {"Vzz_1e21_V_per_m2": -12.9, "asymmetry": 0.57, "isotope": "17O", "quadrupole_coupling_size_MHz": 7.98, "highest_NQR_line_MHz": 2.27}, "O4": {"Vzz_1e21_V_per_m2": -14.7, "asymmetry": 0.18, "isotope": "17O", "quadrupole_coupling_size_MHz": 9.11, "highest_NQR_line_MHz": 2.72}, "O5": {"Vzz_1e21_V_per_m2": -11.7, "asymmetry": 0.93, "isotope": "17O", "quadrupole_coupling_size_MHz": 7.23, "highest_NQR_line_MHz": 1.93}, "O6": {"Vzz_1e21_V_per_m2": -11.1, "asymmetry": 0.88, "isotope": "17O", "quadrupole_coupling_size_MHz": 6.88, "highest_NQR_line_MHz": 1.85}, "O7": {"Vzz_1e21_V_per_m2": -11.0, "asymmetry": 0.89, "isotope": "17O", "quadrupole_coupling_size_MHz": 6.78, "highest_NQR_line_MHz": 1.83}, "O8": {"Vzz_1e21_V_per_m2": 12.0, "asymmetry": 0.24, "isotope": "17O", "quadrupole_coupling_size_MHz": 7.4, "highest_NQR_line_MHz": 2.2}, "O9": {"Vzz_1e21_V_per_m2": -12.5, "asymmetry": 0.8, "isotope": "17O", "quadrupole_coupling_size_MHz": 7.75, "highest_NQR_line_MHz": 2.12}, "O10": {"Vzz_1e21_V_per_m2": -14.5, "asymmetry": 0.2, "isotope": "17O", "quadrupole_coupling_size_MHz": 9.0, "highest_NQR_line_MHz": 2.68}, "O11": {"Vzz_1e21_V_per_m2": -13.2, "asymmetry": 0.38, "isotope": "17O", "quadrupole_coupling_size_MHz": 8.15, "highest_NQR_line_MHz": 2.38}}}, "structure": {"cell": {"a": 9.017, "b": 9.281, "c": 9.221, "alpha": 85.65, "beta": 90.58, "gamma": 84.86}, "sites": [["N", "2i", 0.1231, 0.1652, 0.1677], ["N", "2i", 0.1355, 0.8784, 0.7199], ["H", "2i", 0.0139, 0.6609, 0.5266], ["H", "2i", 0.1332, 0.4024, 0.4149], ["H", "2i", 0.3025, 0.2428, 0.6766], ["H", "2i", 0.3167, 0.5058, 0.5383], ["H", "2i", 0.3218, 0.5844, 0.3327], ["H", "2i", 0.3274, 0.6763, 0.0656], ["H", "2i", 0.403, 0.3849, 0.4465], ["H", "2i", 0.4232, 0.6532, 0.9306], ["H", "2i", 0.4349, 0.0231, 0.5799], ["H", "2i", 0.4582, 0.8805, 0.1882], ["H", "2i", 0.4901, 0.1394, 0.1048], ["Nd", "2i", 0.0948, 0.6282, 0.8526], ["C", "2i", 0.057, 0.2641, 0.8246], ["C", "2i", 0.0542, 0.9984, 0.7556], ["C", "2i", 0.1029, 0.0273, 0.2099], ["C", "2i", 0.1183, 0.1315, 0.7526], ["C", "2i", 0.2207, 0.7769, 0.3044], ["C", "2i", 0.2261, 0.9225, 0.2259], ["C", "2i", 0.2555, 0.1392, 0.6858], ["C", "2i", 0.2585, 0.2046, 0.1359], ["C", "2i", 0.2719, 0.3644, 0.1], ["C", "2i", 0.2697, 0.886, 0.6621], ["C", "2i", 0.3299, 0.0173, 0.6341], ["C", "2i", 0.3528, 0.7445, 0.6274], ["C", "2i", 0.3645, 0.9621, 0.1812], ["C", "2i", 0.3826, 0.1048, 0.1357], ["O", "2i", 0.0369, 0.3716, 0.3862], ["O", "2i", 0.0402, 0.7508, 0.08], ["O", "2i", 0.1143, 0.3795, 0.7872], ["O", "2i", 0.1353, 0.7565, 0.4042], ["O", "2i", 0.1492, 0.445, 0.0764], ["O", "2i", 0.2981, 0.6286, 0.6743], ["O", "2i", 0.3156, 0.4592, 0.4456], ["O", "2i", 0.322, 0.678, 0.2638], ["O", "2i", 0.3274, 0.7003, 0.9609], ["O", "2i", 0.3967, 0.409, 0.0961], ["O", "2i", 0.4678, 0.752, 0.5546]], "relaxed_in": "r²SCAN+rVV10", "starting_structure": "a measured one from the Crystallography Open Database"}, "ground_state": {"method": "r²SCAN+rVV10", "program": "our DFT code", "energy_above_hull_meV_per_atom": 161, "magnetic_order_without_4f_moments": "none"}, "notes_on_the_results": {"notes": ["In 10²¹ V/m², Vzz comes out as +5.25 (asymmetry 0.66) at Nd. That isn't given as a value, since the 4f electrons are frozen as a round shell, which leaves out their own gradient.", "By Löwdin's projections, N1's p orbital along the axis of Vzz holds 1.55 electrons, and the two across it 1.16 each on average; N2's p orbital along the axis of Vzz holds 1.55 electrons, and the two across it 1.17 each on average. These counts move charge from anions to cations, so they compare only between sites with like neighbours, and to about 0.03 electron. In our tests such counts followed large changes of a gradient, but not always those of about 10%.", "Where the asymmetry is near 1, Vzz's sign and axis say little.", "The remaining notes are on the crystal's structure and ground state.", "The crystal's relaxation moved far from the starting structure.", "Its volume ends 5% smaller than in the measured structure from which it began. The calculation leaves out thermal and zero-point expansion."]}, "run_times": {"this_property": ["Our DFT code, r²SCAN+rVV10 single point with electric field gradients (78 atoms, 54 k-points): 59 s on 16 vCPUs (AMD EPYC).", "Our DFT code, r²SCAN+rVV10 single point (78 atoms, 54 k-points): 86 s on 16 vCPUs (AMD EPYC).", "Together these used 39 vCPU-minutes."]}}